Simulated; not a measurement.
{"formula": "NpNiSn", "space_group": "Pnma", "property": "altermagnetism and spin splitting", "method": {"name": "r²SCAN", "program": "The DFT code and BoltzTraP2 26.3.1", "known_error": "Its classing of a given order agreed with a second analysis for all 137 antiferromagnets in our tests, and r²SCAN overstated the largest splitting by 40% in the one metal that we set against photoemission (Yang et al., arXiv:2405.12575)."}, "notes": ["These values belong to the calculated collinear order, which may well not be the real one, and another order would have others.", "The remaining notes are on the crystal's structure and ground state.", "A partly filled 5f shell has several states in r²SCAN, and a calculation can end in one that is up to 0.1 eV per atom above the lowest, with another gap and another ranking of the magnetic orders. In our tests, r²SCAN's volumes for metals with moments on uranium, plutonium or americium ran from 6% too small to 15% too large.", "The moments on neptunium are the spins alone, without the orbital moment, which opposes the spin and is usually as large or larger. The real moments on neptunium, and their order, may be quite different, and in many such metals they vanish.", "DFT can miss strong correlation in the 5f bands of neptunium, so the real states at the Fermi level may be quite different.", "r²SCAN can give a metal moments that are too large, or that the real one lacks, and can choose the wrong order."], "caution": "Some of these results are doubtful; see the notes after them.", "values": {"is_altermagnet": true, "largest_spin_moment_within_a_sphere_μB": 3.65, "wave_type": "d", "mean_splitting_in_the_top_1_eV_of_filled_states_eV": 0.029, "mean_splitting_in_the_bottom_1_eV_of_empty_states_eV": 0.046, "largest_splitting_in_those_filled_states_eV": 0.207, "largest_spin_polarisation_of_a_current_percent": 13, "is_clearly_below_other_sorts_of_order": false, "best_other_order_less_best_altermagnet_meV_per_magnetic_atom": -1.7}, "structure": {"cell": {"a": 7.557, "b": 4.618, "c": 7.176}, "sites": [["Np", "4c", 0.0319, 0.25, 0.1858], ["Ni", "4c", 0.3223, 0.25, 0.9257], ["Sn", "4c", 0.1807, 0.25, 0.6003]], "relaxed_in": "r²SCAN", "starting_structure": "a calculated one from the Materials Project"}, "ground_state": {"method": "r²SCAN", "program": "dft", "energy_above_hull_meV_per_atom": 0, "magnetic_order": "antiferromagnetic"}, "notes_on_the_results": {"notes": ["In the calculated order, spins are parallel out to 3.56 Å, and opposed in all of the Np–Np pairs at 3.89 Å and in none at 4.62 Å. The real crystal's pattern can be another.", "It is an altermagnet, of d-wave type. No translation or inversion takes one spin's atoms to the other's, but a twofold screw rotation does. So the two spins' bands are split, with a sign that changes across two surfaces through Γ. Of the orders that were searched, the best that isn't an altermagnet lies within 4 meV per Np of it, which is too close to rank. That compares the best order of each sort on the structure and k-points of the search's rougher runs, and so leaves out what each gains by relaxing. An order that alternates from cell to cell is no altermagnet. For each of the 7 distinct ways to double the cell, the one that is most like this order was also run, with no atom moved from this order's own relaxed structure. The lowest of those, which alternates across the (101) planes, lies within 4 meV per Np of it, which is too close to rank. The energy that is given for the best other order counts the lowest of the doubled cells too.", "The splittings leave out spin–orbit coupling, and are between each band and the same band of the other spin at its k-point. A mean splitting is over a mesh of 251 k-points that is skewed to keep off the planes where symmetry allows no splitting. The largest splitting found in the top 1 eV of the filled states is 0.21 eV, between −0.24 and −0.04 eV from the Fermi level, at a point near k = (0.31, 0.3, 0.25). Bands are paired in order of energy, which understates a splitting where they cross. By BoltzTraP2, at 300 K and with one relaxation time for both spins, a current is polarised by up to 13%, one way roughly along [1 3 2] and the other way roughly along [1 3 −2]. Here k is in the reciprocal axes of the conventional cell.", "The remaining notes are on the crystal's structure and ground state.", "A distortion to a lower symmetry strains the crystal by up to 0.4% and shifts atoms by up to 0.01 Å, which is averaged out in the structure that is given."]}, "run_times": {"this_property": ["r²SCAN single point with band energies (12 atoms, 350 k-points, bands at 125 k-points, spin-polarised): 6.3 min on 16 vCPUs (AMD EPYC).", "BoltzTraP2, band interpolation and Boltzmann transport for one spin (12 atoms, 8 bands, 422 irreducible k-points): 3 s on 16 vCPUs (AMD EPYC).", "r²SCAN single point, 6 runs (spin-polarised): from 3.4 min (12 atoms, 192 k-points) to 14 min (24 atoms, 96 k-points) on 16 vCPUs (AMD EPYC), summing to 63 min.", "r²SCAN single point, 2 runs (24 atoms, 96 k-points, spin-polarised): 17 to 23 min each on 32 vCPUs (Intel Xeon).", "r²SCAN single point, with its SCF unconverged (24 atoms, 96 k-points, spin-polarised): 12 min on 16 vCPUs (AMD EPYC).", "Together these used 43 vCPU-hours."]}}